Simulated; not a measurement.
{"series": "Capture at the (+1/0) level of defects on a site of Ge in rutile GeO₂", "what_changes": "the atom that is put in", "about": "These values are gathered from the members' own records, and the series may have further members that aren't given here. A pair of members is compared in the methods that have both. The methods disagree on it if two put it in opposite orders, each by more than any stated margin, and it's otherwise too close to tell if one is within that margin. Signs are counted likewise. A percentage is null where the mean size is within the margin. Agreement between methods doesn't show that they're right.", "quantities": [{"quantity": "the level above the valence band, in eV", "methods_and_checks": ["DFT, in supercells of 120 to 224 sites, with the screened hybrid HSE06, r²SCAN with 1/ε∞ of exact exchange (DD-r²SCAN), the middle-range hybrid HISS and plain r²SCAN. Each has its own band edges and its own curves, along the line between the two charges' minima. A small v is a vacancy. HSE06's levels passed their lab check, missing 55 measured ones, mostly in Si, Ge and GaN, by 0.13 eV on average (10% of the gap), while HISS's and r²SCAN's failed it. HSE06's differences within a host missed by 0.14 eV, nearly their own mean size, its only three in oxides were about 0.4 eV too shallow, and no gate oxide or silicon nitride was checked."], "members": [{"member": "V_Ge", "HSE06": 0.73, "HISS": 0.82}, {"member": "Cr_Ge", "note": "Its own record has further notes. It's outside the gap in r²SCAN.", "HSE06": 0.21, "HISS": 0.2, "r²SCAN": -0.01}, {"member": "Fe_Ge", "note": "It's outside the gap in r²SCAN.", "HSE06": 0.2, "DD-r²SCAN": 0.74}, {"member": "Cu_Ge", "HSE06": 0.06, "DD-r²SCAN": 0.73, "HISS": 0.68}, {"member": "Zn_Ge", "HSE06": 0.08, "DD-r²SCAN": 0.51}, {"member": "Y_Ge", "note": "Its own record has further notes.", "DD-r²SCAN": 0.8, "HISS": 0.73}, {"member": "Nb_Ge", "HSE06": 2.88, "DD-r²SCAN": 3.38, "HISS": 3.34, "r²SCAN": 2.11}, {"member": "Mo_Ge", "HSE06": 2.46, "DD-r²SCAN": 2.84, "HISS": 2.78, "r²SCAN": 1.79}, {"member": "Tc_Ge", "HSE06": 1.29, "DD-r²SCAN": 1.58, "HISS": 1.51, "r²SCAN": 0.74}, {"member": "Ru_Ge", "HSE06": 0.89}, {"member": "Rh_Ge", "HSE06": 0.68, "DD-r²SCAN": 1.12, "r²SCAN": 0.24}, {"member": "Ag_Ge", "note": "Its own record has further notes.", "DD-r²SCAN": 1.19, "HISS": 1.12}, {"member": "Ta_Ge", "note": "It's outside the gap in r²SCAN.", "HSE06": 3.64, "DD-r²SCAN": 4.18, "HISS": 4.22, "r²SCAN": 2.79}, {"member": "W_Ge", "note": "It's outside the gap in r²SCAN.", "HSE06": 3.37, "DD-r²SCAN": 3.82, "HISS": 3.85, "r²SCAN": 2.61}, {"member": "Os_Ge", "note": "Its own record has further notes.", "HSE06": 1.69, "DD-r²SCAN": 2.27, "HISS": 2.19, "r²SCAN": 0.96}, {"member": "Ir_Ge", "DD-r²SCAN": 1.93, "r²SCAN": 0.85}, {"member": "Pt_Ge", "HSE06": 0.49, "DD-r²SCAN": 0.93, "HISS": 0.75, "r²SCAN": 0.04}, {"member": "Au_Ge", "note": "Its own record has further notes.", "HSE06": 2.0, "DD-r²SCAN": 2.45, "HISS": 2.49, "r²SCAN": 1.26}, {"member": "Hg_Ge", "note": "It's outside the gap in r²SCAN.", "HSE06": 0.53, "DD-r²SCAN": 0.92, "HISS": 0.92, "r²SCAN": -0.06}]}, {"quantity": "the mean of the two charges' relaxation energies, in eV", "methods_and_checks": ["DFT, in supercells of 120 to 224 sites, with the screened hybrid HSE06, r²SCAN with 1/ε∞ of exact exchange (DD-r²SCAN), the middle-range hybrid HISS and plain r²SCAN. Each has its own band edges and its own curves, along the line between the two charges' minima. A small v is a vacancy. These missed their lab check: 20 in HSE06, mostly in GaN, were too large by 0.17 eV on average (53% of their mean), as an offset and not a factor, though changes within a host were good to 28%."], "members": [{"member": "V_Ge", "HISS": 1.15, "r²SCAN": 0.75}, {"member": "Cr_Ge", "note": "Its own record has further notes. r²SCAN's rests on an extended curve.", "HSE06": 0.77, "HISS": 0.85}, {"member": "Fe_Ge", "note": "r²SCAN's rests on an extended curve.", "HISS": 0.69, "r²SCAN": 0.59}, {"member": "Cu_Ge", "note": "HSE06's and DD-r²SCAN's rest on an extended curve.", "DD-r²SCAN": 1.22, "HISS": 1.28}, {"member": "Zn_Ge", "note": "HSE06's rests on an extended curve.", "DD-r²SCAN": 0.73, "HISS": 0.77}, {"member": "Y_Ge", "note": "Its own record has further notes. HSE06's, DD-r²SCAN's and HISS's rest on an extended curve.", "HSE06": 1.15, "DD-r²SCAN": 1.38, "HISS": 1.53}, {"member": "Nb_Ge", "HSE06": 0.81, "HISS": 0.9, "r²SCAN": 0.74}, {"member": "Mo_Ge", "HSE06": 0.85, "DD-r²SCAN": 0.9, "HISS": 0.94, "r²SCAN": 0.78}, {"member": "Tc_Ge", "DD-r²SCAN": 0.92, "HISS": 0.98}, {"member": "Ru_Ge", "HSE06": 0.71, "DD-r²SCAN": 0.75, "HISS": 0.78}, {"member": "Rh_Ge", "HSE06": 0.69, "DD-r²SCAN": 0.72, "r²SCAN": 0.6}, {"member": "Ag_Ge", "note": "Its own record has further notes.", "HSE06": 0.9, "DD-r²SCAN": 0.94, "HISS": 1.0, "r²SCAN": 0.75}, {"member": "Ta_Ge", "note": "r²SCAN's rests on an extended curve.", "HSE06": 0.77, "DD-r²SCAN": 0.83, "HISS": 0.86, "r²SCAN": 0.68}, {"member": "W_Ge", "note": "r²SCAN's rests on an extended curve.", "HSE06": 0.84, "DD-r²SCAN": 0.9, "HISS": 0.93, "r²SCAN": 0.74}, {"member": "Os_Ge", "note": "Its own record has further notes.", "HSE06": 0.71, "DD-r²SCAN": 0.75, "HISS": 0.78, "r²SCAN": 0.66}, {"member": "Ir_Ge", "HSE06": 0.73, "HISS": 0.8, "r²SCAN": 0.66}, {"member": "Pt_Ge", "note": "r²SCAN's rests on an extended curve.", "HSE06": 0.7, "DD-r²SCAN": 0.75, "HISS": 0.8}, {"member": "Au_Ge", "note": "Its own record has further notes.", "HSE06": 1.13, "DD-r²SCAN": 1.19, "HISS": 1.26, "r²SCAN": 0.99}, {"member": "Hg_Ge", "note": "r²SCAN's rests on an extended curve.", "HSE06": 0.9, "r²SCAN": 0.71}]}, {"quantity": "the classical barrier to capturing an electron, in eV, where the level is in the gap and the curves give one under 2.5", "methods_and_checks": ["DFT, in supercells of 120 to 224 sites, with the screened hybrid HSE06, r²SCAN with 1/ε∞ of exact exchange (DD-r²SCAN), the middle-range hybrid HISS and plain r²SCAN. Each has its own band edges and its own curves, along the line between the two charges' minima. A small v is a vacancy. These missed their lab check: half of 16 in HSE06 were 0.12 to 2.3 eV where the measured activation energy is under 0.09, so a high one doesn't show that the real capture is slow."], "members": [{"member": "V_Ge"}, {"member": "Cr_Ge", "note": "Its own record has further notes."}, {"member": "Fe_Ge", "note": "HSE06's is over 2.5."}, {"member": "Cu_Ge", "note": "HSE06's rests on an extended curve."}, {"member": "Zn_Ge", "note": "HSE06's is over 2.5."}, {"member": "Y_Ge", "note": "Its own record has further notes. HSE06's, DD-r²SCAN's and HISS's rest on an extended curve."}, {"member": "Nb_Ge", "HSE06": 0.0, "r²SCAN": 0.04}, {"member": "Mo_Ge", "HSE06": 0.06, "r²SCAN": 0.0}, {"member": "Tc_Ge"}, {"member": "Ru_Ge"}, {"member": "Rh_Ge"}, {"member": "Ag_Ge", "note": "Its own record has further notes. HSE06's, DD-r²SCAN's, HISS's and r²SCAN's rest on an extended curve."}, {"member": "Ta_Ge", "DD-r²SCAN": 0.0, "HISS": 0.0}, {"member": "W_Ge", "HSE06": 0.06, "DD-r²SCAN": 0.02, "HISS": 0.02}, {"member": "Os_Ge", "note": "Its own record has further notes."}, {"member": "Ir_Ge"}, {"member": "Pt_Ge"}, {"member": "Au_Ge", "note": "Its own record has further notes. HSE06's, DD-r²SCAN's, HISS's and r²SCAN's rest on an extended curve.", "HSE06": 0.09, "r²SCAN": 0.01}, {"member": "Hg_Ge"}]}, {"quantity": "the classical barrier to capturing a hole, in eV, where the level is in the gap and the curves give one under 2.5", "methods_and_checks": ["DFT, in supercells of 120 to 224 sites, with the screened hybrid HSE06, r²SCAN with 1/ε∞ of exact exchange (DD-r²SCAN), the middle-range hybrid HISS and plain r²SCAN. Each has its own band edges and its own curves, along the line between the two charges' minima. A small v is a vacancy. These missed their lab check: half of 16 in HSE06 were 0.12 to 2.3 eV where the measured activation energy is under 0.09, so a high one doesn't show that the real capture is slow."], "members": [{"member": "V_Ge", "HSE06": 0.0, "DD-r²SCAN": 0.01, "HISS": 0.01, "r²SCAN": 0.04}, {"member": "Cr_Ge", "note": "Its own record has further notes.", "DD-r²SCAN": 0.05}, {"member": "Fe_Ge", "HSE06": 0.08, "DD-r²SCAN": 0.0, "HISS": 0.04}, {"member": "Cu_Ge", "note": "HSE06's and DD-r²SCAN's rest on an extended curve.", "DD-r²SCAN": 0.05, "HISS": 0.08}, {"member": "Zn_Ge", "DD-r²SCAN": 0.01, "HISS": 0.06}, {"member": "Y_Ge", "note": "Its own record has further notes. HSE06's and DD-r²SCAN's rest on an extended curve.", "DD-r²SCAN": 0.05}, {"member": "Nb_Ge"}, {"member": "Mo_Ge"}, {"member": "Tc_Ge", "note": "HISS's rests on an extended curve.", "HSE06": 0.07, "r²SCAN": 0.0}, {"member": "Ru_Ge", "HSE06": 0.01, "HISS": 0.07, "r²SCAN": 0.04}, {"member": "Rh_Ge", "HSE06": 0.0, "DD-r²SCAN": 0.06, "HISS": 0.01, "r²SCAN": 0.05}, {"member": "Ag_Ge", "note": "Its own record has further notes.", "HSE06": 0.0, "DD-r²SCAN": 0.03, "HISS": 0.01, "r²SCAN": 0.09}, {"member": "Ta_Ge", "note": "HSE06's is over 2.5."}, {"member": "W_Ge"}, {"member": "Os_Ge", "note": "Its own record has further notes.", "r²SCAN": 0.04}, {"member": "Ir_Ge", "r²SCAN": 0.01}, {"member": "Pt_Ge", "note": "DD-r²SCAN's and r²SCAN's rest on an extended curve.", "HSE06": 0.01, "DD-r²SCAN": 0.02, "HISS": 0.0}, {"member": "Au_Ge", "note": "Its own record has further notes.", "r²SCAN": 0.02}, {"member": "Hg_Ge", "note": "DD-r²SCAN's rests on an extended curve.", "HSE06": 0.03, "DD-r²SCAN": 0.0, "HISS": 0.0}]}]}